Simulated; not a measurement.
{"formula": "Ba3SrSb2O9", "space_group": "P-3m1", "property": "refractive index and optical absorption", "method": {"name": "r²SCAN by independent particles, moved to HSE06's gap, without excitons, local fields, phonons or spin–orbit coupling", "program": "dft", "known_error": "In our tests on 54 crystals with direct gaps over 1.2 eV, it missed the refractive index measured below the gap by 3% on average, while Abbe numbers were about a quarter too high, and absorption near the edge was often only half the measured."}, "notes": ["If p, d or f levels of Sb form a band edge, spin–orbit coupling mixes them, which can brighten a weak or forbidden transition, though not one that parity forbids.", "The onsets share the error of HSE06's gap. In our tests on 31 oxides and halides of Zn, Cd, Ga, In, Ge, Sn or Sb, HSE06's gap was nearly always narrower than the measured one, by 0.55 eV on average.", "The remaining notes are on the crystal's structure and ground state.", "The gap in r²SCAN is typically 20 to 30% too narrow, by our tests."], "caution": "The crystal's structure or ground state is in some doubt; see the notes after the results.", "structure": {"cell": {"a": 5.961, "c": 7.471}, "sites": [["Ba", "1a", 0, 0, 0], ["Ba", "2d", "1/3", "2/3", 0.3303], ["Sr", "1b", 0, 0, 0.5], ["Sb", "2d", "1/3", "2/3", 0.8395], ["O", "3e", 0.5, 0, 0], ["O", "6i", 0.1775, 0.8225, 0.6974]], "relaxed_in": "r²SCAN", "starting_structure": "a calculated one from the Alexandria database"}, "values": {"refractive_index_at_long_wavelengths": 1.96, "electronic_permittivity": 3.82, "refractive_index_at_589_nm": 2.0, "refractive_index_at_589_nm_by_polarisation": {"across c": 2.0, "along c": 2.01}, "birefringence_at_long_wavelengths": 0.006, "birefringence_at_589_nm": 0.009, "abbe_number": 28, "onset_of_direct_absorption_at_1_per_μm_eV": 3.46, "onset_above_band_gap_eV": 0.72, "onset_of_direct_absorption_at_10_per_μm_eV": 4.63, "direct_absorption_at_589_nm_per_μm": 0, "efficiency_of_an_ideal_solar_cell_0.5_μm_thick_by_direct_absorption_percent": 1.3}, "ground_state": {"method": "r²SCAN", "program": "dft", "energy_above_hull_meV_per_atom": 24, "magnetic_order": "none"}, "notes_on_the_results": {"notes": ["Every transition is moved up by 0.91 eV, which makes the least direct gap 2.89 eV, as in HSE06. The band gap in HSE06 is 2.74 eV, and without phonons nothing is absorbed between the two.", "The transition across r²SCAN's least direct gap, at Γ, is forbidden or nearly so: its Kane energy 2|p|²/m is under 0.01 eV. The first transition at that point whose mean Kane energy is 1 eV or more lies 0.55 eV higher.", "Direct absorption that is under 1 per μm, but can still matter in a thick piece, begins at the least direct gap of 2.89 eV.", "The polarisations' onsets lie close together: their spread, from where one reaches 1 per μm to where all do, is 0.05 eV.", "Up to 10 eV, the mean ε₂, smoothed by 0.1 eV, has peaks of 1.3 at 5.7 eV and 5.4 at 8.2 eV.", "Sunlight (AM1.5G) offers 3.6 mA/cm² above the band gap of 2.74 eV, of which a film 500 nm thick on a mirror, with no reflection at its front, absorbs 0.6 by direct transitions. With only the radiative loss of a perfect absorber with that gap, a film's efficiency would be 1.3%.", "The remaining notes are on the crystal's structure and ground state.", "The crystal lies 24 meV per atom above another structure of this formula, a measured one (COD 2104083) in space group P-1."]}, "run_times": {"this_property": ["HSE06 single point with band energies (15 atoms, 48 k-points, bands at 3 k-points): 22 s on 16 vCPUs (AMD EPYC).", "r²SCAN single point with independent-particle optics (15 atoms, 100 k-points, 131 bands, k·p interpolation between the k-points): 53 s on 4 vCPUs (AMD EPYC).", "r²SCAN single point with independent-particle optics (15 atoms, 100 k-points, 1 k-point for the optics, 43 empty bands): 17 s on 4 vCPUs (AMD EPYC).", "Together these used 11 vCPU-minutes."]}}